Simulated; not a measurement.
{"formula": "Sc4HfN5", "space_group": "Immm", "property": "orbital make-up of the electronic states", "method": {"name": "r²SCAN, with Löwdin's projections of the states", "program": "our DFT code", "known_error": "In our tests on 61 crystals, our DFT code and VASP agreed within 0.05 eV on a centre and 1 point on a share nine times in ten, but another choice of orbitals often changes a share by 10 to 60% of itself, and typically moves a centre by 0.1 eV, or by 0.3 for an early metal's d and 0.7 for a metal's p."}, "notes": ["Our DFT code projects the states on free atoms' orbitals, made orthogonal by Löwdin's method, and our own script averages over energy, so counts and shares are approximate.", "A shell's centre is the mean energy of the middle 80% of its filled states, over all its element's atoms, and its marks are the means around their 10% and 90% points. Its count includes its share of the bonds, so a formally empty shell has one too.", "What a shell has below the lowest energy that is counted, as in the 2s bands of N, O and F, is left out, so its count can be short.", "Energies are from the Fermi level, and states are counted down to −12 eV. A shell may have gaps between its marks, so its centre is a mean and needn't be a level. Weight in a distant band can pull a mark far out, and the centre too.", "Densities of states are of both spins, and are converged to about 5%, except beside narrow peaks and in dips. Those at the Fermi level are averaged over about 0.1 eV, so beside a steep edge they take in its tail.", "The rest of the states lies in shells that aren't named, such as most elements' outer s, or in no orbital, as between the atoms. Most metals' empty p shells aren't projected on, so their neighbours' counts and shares take in part of that weight.", "The d shell of Sc is wide enough to take in part of the neighbours' states, so its weight in the filled states and at the Fermi level can be too high.", "These states are calculated without spin–orbit coupling, which would split Hf 5d."], "values": {"filled_shells": {"Sc 3d": {"electrons_per_atom": 1.5, "centre_eV": -3.98, "lower_mark_eV": -5.7, "upper_mark_eV": -1.6}, "Hf 5d": {"electrons_per_atom": 2.1, "centre_eV": -4.77, "lower_mark_eV": -6.3, "upper_mark_eV": -2.0}, "N 2p": {"electrons_per_atom": 4.2, "centre_eV": -4.24, "lower_mark_eV": -5.8, "upper_mark_eV": -2.9}}, "states_at_the_fermi_level_per_eV_per_atom": 0.13, "mean_states_per_eV_per_atom_in_ranges_from_the_fermi_level": {"−1.5 to 0 eV": 0.067, "−0.3 to 0 eV": 0.12, "0 to 0.3 eV": 0.15, "0 to 1.5 eV": 0.24}, "shares_at_the_fermi_level_percent": {"Sc 3d": 61, "Hf 5d": 21, "N 2p": 16, "the rest": 2}, "states_at_the_fermi_level_per_eV_per_atom_of_its_element": {"Sc 3d": 0.2, "Hf 5d": 0.28, "N 2p": 0.044}}, "structure": {"cell": {"a": 3.184, "b": 4.491, "c": 15.931}, "sites": [["Sc", "4i", 0, 0, 0.2014], ["Sc", "4i", 0, 0, 0.3979], ["Hf", "2a", 0, 0, 0], ["N", "2d", 0.5, 0, 0.5], ["N", "4j", 0.5, 0, 0.0974], ["N", "4j", 0.5, 0, 0.2998]], "relaxed_in": "r²SCAN", "starting_structure": "a calculated one from the Alexandria database"}, "ground_state": {"method": "r²SCAN", "program": "our DFT code", "energy_above_hull_meV_per_atom": 6, "magnetic_order": "none"}, "notes_on_the_results": {"notes": ["Within 1.5 eV of the Fermi level the density of states, per eV and atom and averaged over about 0.1 eV, is highest (0.36) at the upper end of that range. Unaveraged, it is under 0.002, as in a gap or a very light band, from about −1.73 to −1.43 eV."]}, "run_times": {"this_property": ["Our DFT code, r²SCAN single point with density of states (10 atoms, 11×11×11 k-mesh, 21×21×21 k-mesh for the density of states): 41 s on 16 vCPUs (AMD EPYC)."]}}